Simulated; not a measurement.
{"formula": "Ta3Mo5", "space_group": "P2/m", "property": "electric field gradients and quadrupole couplings", "method": {"name": "r²SCAN", "program": "dft", "known_error": "In our tests on 74 crystals, 83 quadrupole couplings of various elements lay typically 10% from the measured ones, and within 25% four times in five, though small ones can be far off."}, "notes": ["Spin–orbit coupling is left out, which can move the gradients at and beside Ta. In our tests it moved some heavy elements' by next to nothing, and Bi's in Bi₂Se₃ by over half."], "caution": "Some of these results are doubtful; see the notes after them.", "structure": {"cell": {"a": 5.348, "b": 4.513, "c": 5.515, "beta": 99.6}, "sites": [["Ta", "1a", 0, 0, 0], ["Ta", "2n", 0.2419, 0.5, 0.371], ["Mo", "1c", 0, 0, 0.5], ["Mo", "2m", 0.4907, 0, 0.7463], ["Mo", "2n", 0.2597, 0.5, 0.8761]], "relaxed_in": "r²SCAN", "starting_structure": "a calculated one from the Alexandria database"}, "values": {"sites": null}, "ground_state": {"method": "r²SCAN", "program": "dft", "energy_above_hull_meV_per_atom": 14, "magnetic_order": "none"}, "notes_on_the_results": {"notes": ["The gradients are for atoms at rest. Vzz is the tensor's principal value of largest size, in 10²¹ V/m², and η its asymmetry. C_Q is the size of eQVzz/h, for ⁹⁵Mo, which has spin 5/2 and Q = −22 mb (Stone, IAEA, INDC(NDS)-0833, 2021). A site's number counts its element's sites in the structure's order. None is given as a value, since a gradient at Mo didn't settle.", "At Mo1, Vzz = +0.75 at 73° to its shortest bond (to Mo) and η = 0.70, so ⁹⁵Mo has C_Q = 0.400 MHz and its highest NQR line at 0.111 MHz. A coarser mesh of k-points changes it by 10%.", "The gradient at Mo2 didn't settle, since its Vzz of about −0.22 changes by 0.07 on a coarser mesh of k-points.", "At Mo3, Vzz = +0.47 at 84° to its shortest bond (to Mo) and η = 0.07, so ⁹⁵Mo has C_Q = 0.248 MHz and its highest NQR line at 0.074 MHz. A coarser mesh of k-points changes it by 14%.", "By Löwdin's projections, Mo1's d orbitals hold 5.40 electrons, and dxy + dx²−y² − (dxz + dyz)/2 − dz² is −0.05, with z along the axis of Vzz; Mo3's d orbitals hold 5.35 electrons, and dxy + dx²−y² − (dxz + dyz)/2 − dz² is −0.06, with z along the axis of Vzz. These counts move charge from anions to cations, so they compare only between sites with like neighbours, and to about 0.03 electron. A positive imbalance makes Vzz more positive, but uneven p orbitals, which aren't counted, often outweigh it.", "Vzz at other sites: Ta1 +2.26, Ta2 −2.35 (with η = 0.80, so of unsure sign).", "At another element's site that isn't called unsure, a coarser mesh of k-points may change the gradient by up to a quarter, or by 0.04 × 10²¹ V/m² where it is small.", "The remaining notes are on the crystal's structure and ground state.", "Another structure of this formula, one from Alexandria in space group Immm, lies 10 meV per atom below the crystal."]}, "run_times": {"this_property": ["r²SCAN single point with electric field gradients, 2 runs (8 atoms): 11 s (1,440 k-points) and 39 s (2,970 k-points) on 16 vCPUs.", "r²SCAN single point (8 atoms, 672 k-points): 6 s on 16 vCPUs (AMD EPYC).", "Together these used 15 vCPU-minutes."]}}